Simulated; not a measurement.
{"formula": "CaAuIn2", "space_group": "Cmcm", "property": "Raman spectrum", "method": {"name": "harmonic modes at Γ, from force constants by perturbation theory in r²SCAN", "program": "The DFT code, with our own scripts for the modes and their symmetries", "known_error": "In our tests on 8 metals, half of 23 measured Raman lines were met within 2.1%, but three were 13 to 15% off."}, "notes": ["The lines' areas aren't calculated.", "The k-points can move a metal's low modes far: in our tests a denser mesh raised one by half in one metal, and made a large imaginary one real in another.", "The values leave out spin–orbit coupling."], "caution": "Some of these results are doubtful; see the notes after them.", "values": {"lines_allowed_by_symmetry": 12, "strongest_line_cm-1": null, "strongest_line_percent_of_area": null, "strongest_line_efficiency_1e-9_per_cm_per_sr": null, "total_efficiency_1e-9_per_cm_per_sr": null, "lines": [{"frequency_cm-1": 55, "symmetry": "B1g", "kinetic_energy_and_motion": "Au 66%, In 34%"}, {"frequency_cm-1": 63, "symmetry": "Ag", "kinetic_energy_and_motion": "Au 93%"}, {"frequency_cm-1": 70, "symmetry": "B3g", "kinetic_energy_and_motion": "Au 65%, In 32%"}, {"frequency_cm-1": 96, "symmetry": "B3g", "kinetic_energy_and_motion": "In 76%"}, {"frequency_cm-1": 105, "symmetry": "B2g", "kinetic_energy_and_motion": "In 100%"}, {"frequency_cm-1": 109, "symmetry": "Ag", "kinetic_energy_and_motion": "In 79%, Ca 21%"}, {"frequency_cm-1": 121, "symmetry": "B1g", "kinetic_energy_and_motion": "In 47%, Au 27%, Ca 26%"}, {"frequency_cm-1": 135, "symmetry": "B3g", "kinetic_energy_and_motion": "In 77%, Au 22%"}, {"frequency_cm-1": 149, "symmetry": "Ag", "kinetic_energy_and_motion": "In 96%"}, {"frequency_cm-1": 160, "symmetry": "B3g", "kinetic_energy_and_motion": "Ca 86%"}, {"frequency_cm-1": 165, "symmetry": "B1g", "kinetic_energy_and_motion": "Ca 74%, In 19%"}, {"frequency_cm-1": 178, "symmetry": "Ag", "kinetic_energy_and_motion": "Ca 73%, In 22%"}], "optical_modes_by_where_symmetry_allows_them": {"Raman": "4Ag + 3B1g + B2g + 4B3g", "infrared": "3B1u + 3B2u + 2B3u", "neither Raman nor infrared": "Au"}}, "structure": {"cell": {"a": 4.581, "b": 10.864, "c": 7.6}, "sites": [["Ca", "4c", 0, 0.0749, 0.25], ["Au", "4c", 0, 0.7888, 0.25], ["In", "8f", 0, 0.3645, 0.0509]], "relaxed_in": "r²SCAN", "starting_structure": "a measured one from the Crystallography Open Database"}, "ground_state": {"method": "r²SCAN", "program": "dft", "energy_above_hull_meV_per_atom": 0, "magnetic_order": "none"}, "notes_on_the_results": {"notes": ["In r²SCAN the crystal has no gap, so any laser would be in resonance.", "A separate calculation of its harmonic spectrum, by frozen waves, found no imaginary mode at its own wavevectors."]}, "run_times": {"this_property": ["r²SCAN DFPT Γ-point phonons with their ground state (8 atoms, 540 k-points): 7.8 min on 16 vCPUs (AMD EPYC)."]}}